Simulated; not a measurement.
{"property": "adsorption energy", "adsorbate": "OH", "adsorbate_name": "hydroxyl radical", "adsorbate_formula": "HO", "surface": "graphite(0001)", "series": ["Adsorption of OHx on graphite(0001), changing the number of H", "Adsorption of the radicals CH3, NH2, OH and F on graphite(0001), changing the element", "Adsorption of OH on layered materials, changing the material"], "definition": "The energy of the slab with one adsorbate, less those of the relaxed clean slab and the free adsorbate, so that a negative one means binding. It has no zero-point, thermal or spin–orbit term.", "method": "Plane-wave PAW DFT, with a dipole correction and Gaussian smearing of 0.2 eV, extrapolated to none. r²SCAN+rVV10 relaxed the slabs at a cutoff of 570 eV with a shifted 3×3 mesh. rev-vdW-DF2 and RPBE-D3 are self-consistent single points on those structures, at 510 eV. D3 is the dftd3 library's, with zero damping for RPBE. The free adsorbate is in a box, at Γ with 0.01 eV of smearing. The DFT code's cutoffs are the middle of a smooth edge, and its single points have its search for lower electronic states. Its runs with the adsorbate are spin-polarised, with a free moment.", "slab": "The slab was cut from the bulk crystal, with 3 sheets. The lowest 2 are held. Its cell has 150 C, and one adsorbate on one side, which is 0.77 per nm².", "search": "The learned potential PET-MAD with D3 and another learned potential proposed poses from 208 starts and 24 further moves. DFT took a few steps in 6 trials, and went on to relax 4. The search was for the whole molecule, and didn't look for its reactions, whose products may lie much lower. Starts were put in contact, so a barrier may lie between the gas and a structure here.", "known_errors": "Against 9 measured energies of hydrocarbons, N₂ and CO on graphite or graphene, r²SCAN+rVV10 passed our check. It missed them by 0.01 eV on average (3% of their mean), and changes between like cases by 0.02 eV (7%). The other methods' errors in the energies were 6% in rev-vdW-DF2 and 6% in RPBE-D3. None of those adsorbates was a radical or a reactive fragment, so this case counts as unchecked. In 76 adsorptions of molecules on silicon and, less often, its oxide and nitride, mostly weak ones, the mean differences from our values corrected to CCSD(T) were 8% (0.05 eV) for r²SCAN+rVV10, 10% for rev-vdW-DF2, 12% for ωB97M-V, 15% for RPBE-D3 and 17% for HSE06-D3. In 70 random cases, two searches that were at least as thorough as this one differed by over 0.05 eV in five (by up to 1.2 eV, or about 50%), and in a sixth only one of them found a minimum with the molecule whole. So a lower structure is missed in a few per cent or more. In 25 cases, 1.3 to 2 times the area moved the energy by 0.02 eV on average (1%), and 0.19 at most. In 27 cases on nine crystalline faces, a slab half as thick again moved it by 0.01 eV on average (1%) and 0.08 at most, but on rutile TiO₂(110) the thickness moved it by up to 0.3 eV (12%).", "adsorption_energy_eV": {"r²SCAN+rVV10": -0.59, "rev-vdW-DF2": -0.88, "RPBE-D3": -0.58}, "agreement": "The 3 functionals agree on the sign. They span 0.30 eV, or 51% of r²SCAN+rVV10's value.", "in_r²SCAN+rVV10": {"geometry": {"about": "A bond here is a distance within 0.4 Å of the sum of two covalent radii, or 0.3 Å with H.", "binding": "Its O is bonded to 1 C of the surface.", "bonds_to_the_surface": {"adsorbate O to surface C (which had bonds to 3 C)": {"ang": [1.49], "bond_index_ICOBI": [0.83]}}, "height_of_its_lowest_O_over_the_outermost_C_ang": 1.98, "its_most_changed_bonds_free_and_adsorbed_ang": {"O–H": [[0.973, 0.967]]}, "largest_move_in_the_slab_but_for_H_ang": {"C": 0.5}, "shortest_distance_to_its_periodic_images_ang": 11.5}, "parts_of_the_energy_eV": {"straining_the_slab": 1.17, "straining_the_adsorbate": 0.0, "joining_the_two_in_those_shapes": -1.76}, "rVV10's_term_within_the_whole_eV": -0.11, "bader_charges_e": {"net_on_the_adsorbate's_atoms": -0.46, "at_its_closest_bonds_before_and_after": {"adsorbate O": [-0.56, -1.02], "surface C (which had bonds to 3 C)": [0.0, 0.46]}}, "dipole_of_the_free_adsorbate_debye": 1.64, "work_function_clean_and_covered_eV": [4.29, 4.63], "moments_muB": {"free_adsorbate": 1.0, "clean_slab": 0.0, "slab_with_the_adsorbate": 0.35, "of_which_on_the_adsorbate_by_hirshfeld": 0.02, "largest_on_an_atom_of_the_slab": {"C": 0.04}}, "vibrations": {"about": "Harmonic and unscaled. The slab is fixed but for atoms bonded to the adsorbate (unless 6.5 or more times as heavy as their partner), so some modes are partly the slab's. The zero-point change is with all of it fixed. The adsorbed list has only modes with over 12% of their kinetic energy on the adsorbate, so it may lack the C–O stretching against the surface, in which mostly the slab's lighter atom moves. Modes against the surface are rough, and those under 100 cm⁻¹ aren't listed.", "free_per_cm": [3716], "adsorbed_per_cm": [3740, 1289, 1021, 793, 461, 270, 263, 226], "change_of_zero_point_energy_on_adsorption_eV": 0.16}, "other_relaxed_structures": [{"binding": "No atom of it is within bonding distance of the surface, and it has no ordinary hydrogen bond.", "energy_from_the_same_zero_eV": -0.3}], "structure": {"about": "In Å, from the slab's nearest atom, with z along the outward normal.", "cell_ang": [[12.274, 0.0, 0.0], [-6.137, 10.629, 0.0], [0.0, 0.0, 24.0]], "adsorbate": ["O 0.07 0.04 1.49", "H -0.72 -0.42 1.81"], "nearest_atoms_of_the_slab": ["C 0.00 0.00 0.00", "C 1.25 0.72 -0.38", "C 0.00 -1.44 -0.38", "C -1.25 0.72 -0.38", "C -2.46 0.01 -0.46", "C -1.22 -2.13 -0.46", "C -2.46 -1.42 -0.46", "C 2.45 0.01 -0.46", "C 1.23 2.12 -0.46", "C 1.22 -2.13 -0.46", "C -1.24 2.12 -0.45", "C 2.45 -1.42 -0.45", "C 0.00 2.84 -0.45"]}}, "orbital_levels_from_the_vacuum_eV": {"about": "An empty level within 1.2 eV of the vacuum is left out.", "r²SCAN+rVV10": {"free_adsorbate": {"highest_filled": -7.69, "lowest_empty": -5.34}}}, "runs_below": "They are those on the slab with its adsorbate, and any that ran out of memory. The references' had like inputs, and are left out with their warnings. The first steps were stopped after six on purpose, which the DFT code can call a failure.", "run_times": ["relaxations with a learned potential, and not DFT (152 atoms): 14 s on one shared H100.", "search for poses with the learned potential PET-MAD-S 1.6.0 and D3 (152 atoms): 1,353 s on 16 vCPUs (Intel Xeon).", "r²SCAN+rVV10 first steps from several poses in the DFT code, 2 runs (152 atoms): 680 to 4,171 s each on 16 vCPUs (Intel Xeon).", "r²SCAN+rVV10 relaxation, 4 runs (152 atoms): 313 to 1,677 s each on 16 vCPUs (AMD EPYC, Intel Xeon).", "r²SCAN+rVV10 forces at displaced structures, for vibrations, in the DFT code (152 atoms): 2,736 s on 16 vCPUs (AMD EPYC).", "r²SCAN+rVV10 single point, 2 runs (152 atoms): 311 to 1,624 s each on 16 vCPUs (AMD EPYC, Intel Xeon).", "rev-vdW-DF2 and RPBE single points (152 atoms): 265 s on 16 vCPUs (AMD EPYC)."]}